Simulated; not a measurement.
{"formula": "Li4HfS4", "space_group": "C2/m", "property": "Bader charges", "method": {"name": "r²SCAN, with Bader's analysis of the density", "program": "our DFT code", "known_error": "In our tests on over 100 crystals, our DFT code's and VASP's mean charges of an element differed by 0.01 e in the median, and by about 0.3 e at most, in perchlorates, where our DFT code's match a calculation with all the electrons."}, "notes": ["Sites are numbered by element in the order of the structure's list, and are given only where an element's atoms differ by 0.05 e or more.", "A Bader charge is not an oxidation state: in a salt it's usually smaller, and in an alloy it also counts how the atoms share the space.", "Our own script averages the atoms' charges, and gives any maximum of the density on a bond between two like atoms of a non-metal or metalloid to those atoms.", "The values leave out spin–orbit coupling.", "The remaining notes are on the crystal's structure and ground state.", "The gap in r²SCAN is typically 20 to 30% too narrow, by our tests."], "structure": {"cell": {"a": 12.432, "b": 3.709, "c": 9.191, "beta": 125.97}, "sites": [["Li", "4i", 0.2073, 0, 0.8165], ["Li", "4i", 0.3495, 0, 0.6226], ["Hf", "2a", 0, 0, 0], ["S", "4i", 0.229, 0, 0.2976], ["S", "4i", 0.424, 0, 0.116]], "relaxed_in": "r²SCAN", "starting_structure": "a calculated one from the Alexandria database"}, "values": {"mean_charges_e": {"Li": 0.89, "Hf": 2.28, "S": -1.46}, "charges_of_unlike_sites_e": {"S1": -1.52, "S2": -1.4}, "mean_basin_volumes_Å3": {"Li": 3.7, "Hf": 12.2, "S": 34.2}}, "ground_state": {"method": "r²SCAN", "program": "our DFT code", "energy_above_hull_meV_per_atom": 42, "magnetic_order": "none"}, "notes_on_the_results": {"notes": ["The basins leave out 4% of the cell, where the density is under 0.001 electrons per bohr³."]}, "run_times": {"this_property": ["Our DFT code, r²SCAN single point with Bader charges (9 atoms, 240 k-points): 11 s on 4 vCPUs (Intel Xeon)."]}}